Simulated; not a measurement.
{"formula": "Cs2RbFe(CN)6", "space_group": "P2_1/c", "property": "orbital make-up of the electronic states", "method": {"name": "r²SCAN, with Löwdin's projections of the states", "program": "our DFT code", "known_error": "In our tests on 61 crystals, our DFT code and VASP agreed within 0.05 eV on a centre and 1 point on a share nine times in ten, but another choice of orbitals often changes a share by 10 to 60% of itself, and typically moves a centre by 0.1 eV, or by 0.3 for an early metal's d and 0.7 for a metal's p."}, "notes": ["Our DFT code projects the states on free atoms' orbitals, made orthogonal by Löwdin's method, and our own script averages over energy, so counts and shares are approximate.", "A shell's centre is the mean energy of the middle 80% of its filled states, over all its element's atoms, and its marks are the means around their 10% and 90% points. Its count includes its share of the bonds, so a formally empty shell has one too.", "What a shell has below the lowest energy that is counted, as in the 2s bands of N, O and F, is left out, so its count can be short.", "Energies are from the valence-band top, and states are counted down to −12 eV, or −17 for Cs 5p and Rb 4p. A shell may have gaps between its marks, so its centre is a mean and needn't be a level. Weight in a distant band can pull a mark far out, and the centre too.", "The shares of the highest filled and the lowest empty state are means over any states that are degenerate with them. Those within 0.3 eV can differ, since a flatter band nearby can outweigh that state.", "The rest of the states lies in shells that aren't named, such as most elements' outer s, or in no orbital, as between the atoms. Most metals' empty p shells aren't projected on, so their neighbours' counts and shares take in part of that weight.", "The empty d shell of Cs isn't projected on, so the other atoms' shares take in part of that weight.", "These states are calculated without spin–orbit coupling, which would split Cs 5p and Rb 4p.", "The remaining notes are on the crystal's structure and ground state.", "r²SCAN can choose the wrong magnetic order, or give one to a crystal that really has none."], "caution": "The crystal's structure or ground state is in some doubt; see the notes after the results.", "structure": {"cell": {"a": 7.829, "b": 8.257, "c": 13.516, "beta": 123.98}, "sites": [["Cs", "4e", 0.2185, 0.0758, 0.743], ["Rb", "2a", 0, 0, 0], ["Fe", "2d", 0.5, 0, 0.5], ["C", "4e", 0.2646, 0.1184, 0.4688], ["C", "4e", 0.3322, 0.6915, 0.9496], ["C", "4e", 0.4227, 0.0269, 0.3395], ["N", "4e", 0.1183, 0.1884, 0.4473], ["N", "4e", 0.228, 0.6937, 0.4187], ["N", "4e", 0.377, 0.0479, 0.2423]], "relaxed_in": "r²SCAN", "starting_structure": "a calculated one from the Materials Project"}, "values": {"filled_shells": {"Cs 5p": {"electrons_per_atom": 6.0, "centre_eV": -6.91, "lower_mark_eV": -7.0, "upper_mark_eV": -6.5}, "Rb 4p": {"electrons_per_atom": 6.0, "centre_eV": -8.89, "lower_mark_eV": -8.9, "upper_mark_eV": -8.6}, "Fe 3d": {"electrons_per_atom": 6.6, "centre_eV": -2.15, "lower_mark_eV": -5.6, "upper_mark_eV": 0.0}, "C 2p": {"electrons_per_atom": 2.5, "centre_eV": -3.38, "lower_mark_eV": -6.3, "upper_mark_eV": -1.9}, "N 2p": {"electrons_per_atom": 3.7, "centre_eV": -2.7, "lower_mark_eV": -4.6, "upper_mark_eV": -1.6}}, "shares_within_0.3_eV_of_the_valence_band_top_percent": {"Fe 3d": 74, "N 2p": 24, "the rest": 2}, "shares_within_0.3_eV_of_the_conduction_band_bottom_percent": {"Fe 3d": 74, "N 2p": 24, "C 2p": 1, "the rest": 2}, "shares_of_the_highest_filled_state_percent": {"Fe 3d": 74, "N 2p": 24, "C 2p": 1, "the rest": 1}, "shares_of_the_lowest_empty_state_percent": {"Fe 3d": 74, "N 2p": 23, "C 2p": 1, "the rest": 2}, "other_spins_edge_below_the_valence_band_top_eV": 0.6, "other_spins_edge_above_the_conduction_band_bottom_eV": 3.21, "top_and_bottom_have_opposite_spins": false}, "ground_state": {"method": "r²SCAN", "program": "our DFT code", "energy_above_hull_meV_per_atom": 94, "magnetic_order": "ferromagnetic", "kind_of_order_is_decided_in_this_method": false}, "notes_on_the_results": {"notes": ["The highest energy at which Cs 5p holds most of the states is −6.81 eV, and the next band begins 1.05 eV above that. The highest energy at which Rb 4p holds most of the states is −8.86 eV, and the next band begins 0.60 eV above that.", "The remaining notes are on the crystal's structure and ground state.", "The magnetic order is undecided, since the lowest states are too close to rank with confidence. The spins lie 7.8 Å or more apart and hardly couple, so they would be paramagnetic at all but the lowest temperatures.", "The gap depends on the order: in r²SCAN and on the same k-points, another state, with opposed spins and no net moment, has a gap that is 0.05 eV wider.", "Without a U, the gap in r²SCAN of a compound with moments on an open d shell can be several times too narrow."]}, "run_times": {"this_property": ["Our DFT code, r²SCAN single point with density of states (32 atoms, 48 k-points, 245-point k-mesh for the density of states, spin-polarised): 3.5 min on 16 vCPUs (AMD EPYC)."]}}